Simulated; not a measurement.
{"formula": "CuGa2AsS2", "space_group": "I-4m2", "property": "point defect", "of": {"defect": "Si on Ga's site"}, "method": {"name": "r²SCAN supercell at one k-point, searched from several starting structures in PBEsol, corrected for its size, and set against HSE06's band edges", "program": "VASP 6.6.1, with our DFT code for the band edges and the permittivity, and pydefect 0.10.1 for the correction"}, "notes": ["Charges from +1 to −1 were calculated, in a supercell of 54 atoms whose images lie 11.5 Å apart. There, at one mean-value k-point, away from Γ, VASP relaxed nine defect structures with PBEsol, and then, with r²SCAN, the best at each charge that the defect held. A relaxation stops, often at its first step in the second functional, once it is predicted to gain under 4 meV more in the first or 8 meV in the second, and that gain is counted. One that runs out of steps may have up to 50 meV left. The size correction (after Kumagai and Oba) uses a static permittivity of 9.9 to 11.4 by axis, from our DFT code's perturbation theory with r²SCAN. That functional gives this crystal a direct gap of only 0.40 eV, so the permittivity is a rough one, from a coarse k-mesh that avoids the points of high symmetry.", "Only the nearest neighbours are listed, so longer bonds may be left out.", "The remaining notes are on the crystal's structure and ground state.", "r²SCAN puts Cu's and Ag's filled d levels too high, so such a compound's gap is typically 0.6 to 1.1 eV too narrow, and can close."], "caution": "Some of these results are doubtful; see the notes after them.", "values": {"host_band_gap_eV": 1.16, "stable_charges": [1, 0], "transition_levels": [{"charges": "+1/0", "above_valence_band_eV": 1.09, "below_conduction_band_eV": 0.08}], "formation_energy_with_fermi_level_at_valence_band_top_eV": {"+1": -0.12, "0": 0.97, "-1": 2.42}, "formation_energy_with_fermi_level_in_mid_gap_eV": 0.47, "growth_for_these_energies": {"favours_the_defect": "most", "chemical_potentials_from_elements_at_0_K_eV": {"Si": -0.25, "Ga": -0.78}, "in_equilibrium_with": ["the phases into which the crystal would decompose, in its place", "solid GaAs from the Materials Project", "solid CuGaS₂ from the Materials Project", "solid Cu₄Si from our own calculations", "solid SiS₂ from the Materials Project", "solid CuSiAsS (structure by analogy)"]}, "unpaired_electrons": {"+1": 0, "0": 1}}, "structure": {"cell": {"a": 3.841, "c": 16.24}, "sites": [["Cu", "2a", 0, 0, 0], ["Ga", "4e", 0, 0, 0.3393], ["As", "2c", 0, 0.5, 0.25], ["S", "4f", 0, 0.5, 0.5782]], "relaxed_in": "r²SCAN", "starting_structure": "a calculated one, made by putting other elements into a structure from the Materials Project or the Crystallography Open Database and relaxing it with the learned potential PET-OMat"}, "ground_state": {"method": "r²SCAN", "program": "our DFT code", "energy_above_hull_meV_per_atom": 39, "magnetic_order": "none"}, "notes_on_the_results": {"notes": ["Aligned by the mean electrostatic potential, HSE06's valence-band top lies 0.57 eV below r²SCAN's, and its conduction-band bottom 0.19 eV above r²SCAN's, whose gap is 0.40 eV with the supercell's settings. Unless it is said below, a deep level stays put while those edges move, so its depth changes by that edge's shift.", "No negative state was found to be stable in the gap (though the crossing (0/−1) lies only 0.29 eV inside the conduction band).", "At a charge of +1, it has 2 S at 2.21 Å and 2 As at 2.35 Å, where Ga had 2 S at 2.34 Å and 2 As at 2.41 Å. At a charge of 0, with one unpaired electron and 56% of the atoms' spin on one Si and two Ga, it has 2 S at 2.22 Å and 2 As at 2.37 Å, where Ga had 2 S at 2.34 Å and 2 As at 2.41 Å.", "These energies put the crystal 39 meV per atom above its competing phases of other formulas, so it is taken as level with them, which narrows the chemical potentials' range or fixes them.", "These further numbers aren't settled. At a charge of 0 the search for a trapped electron found one that is bound by 0.10 eV, but only 17% of it lies on its leading atom. The distortion that traps the electron costs 0.27 eV, so that its light would peak at 0.79 eV.", "With the Fermi level less than 0.12 eV above the valence-band top its energy is below zero, so it would form until it had pushed the Fermi level back."], "on_the_method": {"known_error": "Twenty donors' levels were 0.15 eV from measured ones on average, but the seven deeper than 0.1 eV were 0.4 off and the worst 1.4; formation energies were 0.5 eV off for Schottky and Frenkel pairs, nearly all in halides, and a like calculation of neutral oxygen vacancies was 0.8 eV off."}}, "run_times": {"this_property": ["Our DFT code, r²SCAN single point (6 atoms, 72 k-points): 6 s on 4 vCPUs (AMD EPYC).", "Our DFT code, HSE06 single point (6 atoms, 147 k-points): 26 s on 16 vCPUs (AMD EPYC).", "Our DFT code, r²SCAN single point with band energies (6 atoms, 144 k-points, bands at 4 k-points): 7 s on 4 vCPUs (AMD EPYC).", "Our DFT code, r²SCAN DFPT permittivity and Born charges with their ground state (6 atoms, 64 k-points): 2.8 min on 4 vCPUs (AMD EPYC).", "Our DFT code, r²SCAN DFPT Γ-point phonons with their ground state (6 atoms, 64 k-points): 12 min on 4 vCPUs (AMD EPYC).", "pydefect, finite-size charge corrections, 17 runs: 2 to 3 s each on 4 vCPUs (AMD EPYC), summing to 35 s.", "Its runs, timed or not, include those on the perfect crystal, and any on an element, but not those behind its hull of competing phases."]}}